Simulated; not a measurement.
{"formula": "PrPt3B", "space_group": "P4mm", "property": "electron–phonon coupling and superconductivity", "method": {"name": "Harmonic phonons and their coupling to the electrons by linear response in r²SCAN, without spin–orbit coupling, and then the isotropic Eliashberg equations, with an assumed μ* of 0.13, the conventional value (arXiv:cond-mat/9604124), which we take at the phonons' root mean square energy", "program": "our DFT code", "known_error": "In our tests on 39 superconductors it gave 0.3 to 5.5 times the measured transition temperature, and typically 1.3 times, on 20 its λ was typically 1.5 times the value inferred from experiment, and a few metals that hardly superconduct, or don't, got transitions of up to 12 K, but no crystal in those tests has 4f moments."}, "notes": ["The mesh of phonons stands for a supercell 12 Å wide. The electrons' smearing of 0.4 eV, with which the phonons were calculated, can hide a weak charge-density wave. For the sums over the Fermi surface, the phonons and their coupling were interpolated onto a much denser mesh.", "The 4f moments of Pr, which would break the pairs and could remove any transition, are left out. Spin–orbit coupling is left out, which may matter with Pt.", "A transition temperature of zero means that none was found down to 0.1 K.", "The remaining notes are on the crystal's structure and ground state.", "Pr is calculated as trivalent, with its 4f electrons held in the core, so their moment and levels are left out. Its PAW file is pslibrary's, regenerated with an added f projector that was set by agreement with VASP.", "The ground state's values with spin–orbit coupling are our DFT code's without it, plus the changes that VASP finds in r²SCAN, since our DFT code can't add it with our PAW files that hold 4f electrons in the core."], "caution": "Some of these results are doubtful; see the notes after them.", "structure": {"cell": {"a": 4.036, "c": 5.092}, "sites": [["Pr", "1a", 0, 0, 0], ["Pt", "1b", 0.5, 0.5, 0.116], ["Pt", "2c", 0.5, 0, 0.5165], ["B", "1b", 0.5, 0.5, 0.7028]], "relaxed_in": "r²SCAN", "starting_structure": "a measured one from the Crystallography Open Database"}, "values": {"electron_phonon_coupling_lambda": 0.1, "lambda_by_the_element_that_moves": {"Pr": 0.02, "Pt": 0.06, "B": 0.02}, "three_lowest_branches_share_of_lambda_percent": 31, "most_strongly_coupled_share_of_the_zone_that_gives_half_of_lambda_percent": 31, "superconducting_temperature_without_4f_moments_K": 0.0, "superconducting_temperature_at_other_mu_star_without_4f_moments_K": {"0.10": 0, "0.16": 0}, "superconducting_temperature_anisotropic_without_4f_moments_K": 0.0, "sommerfeld_coefficient_with_phonon_enhancement_mJ_per_K2_per_mol_of_formula_units": 1.5, "states_of_both_spins_at_fermi_level_per_eV_per_atom": 0.11, "plasma_energy_eV": 3.8, "root_mean_square_fermi_speed_1e6_m_per_s": 0.88, "coupling_weighted_logarithmic_mean_phonon_energy_meV": 16, "coupling_weighted_root_mean_square_phonon_energy_meV": 28, "lambda_times_mean_square_phonon_energy_meV2": 82, "phonon_energy_below_which_half_of_lambda_lies_meV": 13, "highest_phonon_energy_meV": 72}, "ground_state": {"method": "r²SCAN", "program": "our DFT code", "energy_above_hull_meV_per_atom": 0, "magnetic_order_without_4f_moments": "none"}, "notes_on_the_results": {"notes": ["With an eighth of the points on the mesh for the Fermi surface, λ comes out within 1%. The full mesh's density of states is within 3% of the converged one. The phonons' own mesh wasn't refined. The phonons were calculated directly at none of the wavevectors that would double the primitive cell, so an instability there could be missed."]}, "run_times": {"this_property": ["Our DFT code, r²SCAN single point, 2 runs (5 atoms): 5 s (96 k-points) and 11 s (1,008 k-points) on 4 vCPUs (AMD EPYC).", "Our DFT code, r²SCAN relaxation (5 atoms, 490 k-points, 3 steps): 11 s on 4 vCPUs (AMD EPYC).", "Our DFT code, r²SCAN DFPT electron–phonon coupling with its ground state, Boltzmann resistivity and Eliashberg equations (5 atoms, 9×9×9 k-mesh, 3×3×3 q-mesh, 20×20×20 fine k- and q-mesh): 3.3 min on 60 vCPUs (Intel Xeon).", "Together these used 3.3 vCPU-hours."]}}